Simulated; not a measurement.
{"formula": "PdSeO4", "space_group": "C2/c", "property": "point defect", "of": {"defect": "interstitial Cu"}, "method": {"name": "r²SCAN supercell at one k-point, searched from several starting structures in PBEsol, corrected for its size, and set against HSE06's band edges", "program": "VASP 6.6.1, with our DFT code for the band edges and the permittivity, and pydefect 0.10.1 for the correction", "known_error": "Twenty-nine levels of Ti to Cu, nearly all in tetrahedral semiconductors, were 0.2 eV from measured ones on average, but both in gaps of over 3.5 eV were 0.8 too high; formation energies were 0.5 eV off for Schottky and Frenkel pairs, nearly all in halides, and a like calculation of neutral oxygen vacancies was 0.8 eV off."}, "notes": ["Charges from +3 to −3 were calculated, in a supercell of 48 atoms whose images lie 9.9 Å apart. There, at one mean-value k-point, away from Γ, VASP relaxed 19 defect structures with PBEsol, and then, with r²SCAN, the best at each charge that the defect held. A relaxation stops, often at its first step in the second functional, once it is predicted to gain under 4 meV more in the first or 8 meV in the second, and that gain is counted. One that runs out of steps may have up to 50 meV left. The size correction (after Kumagai and Oba) uses a static permittivity of 4.9 to 6.6 by axis.", "Each charge's spin was chosen at a k-point that splits degenerate levels, and in PBEsol unless another came close there, so a higher one may be the true one. Only its likeliest places were calculated, so a lower one may have been missed. Only the nearest neighbours are listed, so longer bonds may be left out.", "The remaining notes are on the crystal's structure and ground state.", "In our tests on compounds of Rh, Ir, Pd, Pt or Au with oxygen or a halogen, the gap in r²SCAN was typically 30 to 50% narrower than HSE06's, which may itself be too wide."], "caution": "Some of these results are doubtful; see the notes after them.", "values": {"stable_charges": null, "transition_levels": null, "formation_energy_with_fermi_level_at_valence_band_top_eV": null, "formation_energy_with_fermi_level_in_mid_gap_eV": null}, "structure": {"cell": {"a": 7.961, "b": 5.883, "c": 7.925, "beta": 96.81}, "sites": [["Pd", "4c", 0.25, 0.25, 0], ["Se", "4e", 0, 0.0712, 0.25], ["O", "8f", 0.0186, 0.2311, 0.0799], ["O", "8f", 0.1766, 0.0809, 0.7827]], "relaxed_in": "r²SCAN", "starting_structure": "a calculated one from the Materials Project"}, "ground_state": {"method": "r²SCAN", "program": "our DFT code", "energy_above_hull_meV_per_atom": 77, "magnetic_order": "none"}, "notes_on_the_results": {"notes": ["The band edges are HSE06's, by our DFT code, 3.3 eV apart. Aligned by the mean electrostatic potential, HSE06's valence-band top lies 0.95 eV below r²SCAN's, and its conduction-band bottom 0.72 eV above r²SCAN's, whose gap is 1.63 eV with the supercell's settings. Unless it is said below, a deep level stays put while those edges move, so its depth changes by that edge's shift.", "The defect's levels aren't settled, since at a charge of −1 the whole cell rearranged. Started from the same rearrangement, the perfect supercell gains nothing that matters in PBEsol, so the rearrangement is the defect's own, and reaches too far for this cell.", "The study goes on without counting those runs of the defect, so none of the numbers below is settled. As the Fermi level rises through the gap, the defect's charge goes from +2 to +1, then 0, then −2. (+2/+1) lies 0.21 eV above the valence-band top and 3.10 eV below the conduction-band bottom. (+1/0) lies 1.57 eV above the valence-band top and 1.73 eV below the conduction-band bottom. (0/−2) lies 2.27 eV above the valence-band top and 1.03 eV below the conduction-band bottom. It takes more than one electron at once (negative U), and there the charge −1 lies 0.22 eV higher.", "At a charge of +1, it has 4 O at 2.01 to 2.28 Å. At a charge of 0, with one unpaired electron and 51% of the atoms' spin on one Cu, it has 4 O at 1.89 to 2.12 Å, and one O atom has moved 1.0 Å off its site. At a charge of +2, with one unpaired electron and 43% of the atoms' spin on one Cu, it has 4 O at 1.95 to 2.37 Å. At a charge of −2, with one unpaired electron and 51% of the atoms' spin on one Cu, it has 4 O at 1.84 to 2.18 Å, and one O atom has moved 1.7 Å off its site.", "Formation energy, not settled: 2.34 eV with the Fermi level in mid-gap (0.56 eV at the valence-band top and 0.27 eV at the conduction-band bottom), with a chemical potential, counted from the element at 0 K, of −1.70 eV for Cu, in equilibrium with solid PdO₂ (structure by analogy), solid Pd₂O₃ from OQMD and solid CuPd₃O₆ from OQMD. By these energies the crystal can't form from O₂ at 1000 K and 1 bar (−1.10 eV for O), so, of the growths that its competing phases allow, the one that needs the least of that gas is taken, whether or not it is the best. These energies put the crystal 77 meV per atom above its competing phases of other formulas, so it is taken as level with them, which narrows the chemical potentials' range or fixes them.", "At a charge of +1 the defect can capture an electron from the conduction-band bottom, which frees 1.73 eV. Its luminescence isn't settled, since with the atoms held the charge of 0 didn't stay on the defect, so these numbers are only for information. The atoms then move, by 9.5 amu^½ Å in mass-weighted distance, and give 0.77 eV to phonons, so the emission peaks at 0.97 eV. Of that relaxation, 0.08 eV is the correction for the cell's size, mostly for the ions' polarisation beyond it. The motion and its forces are only those within the cell. By the forces that set off that motion, the phonons' mean energy is 17 meV, and so the Huang–Rhys factor is 44. That makes the band 0.27 eV wide at half its height in the cold, and 0.48 eV at 300 K. The two states' parabolas cross 0.31 eV up, which is the classical barrier to capture without light. Any error in HSE06's gap passes into these energies.", "At a charge of −1 and −3 at least one starting structure didn't settle, or rearranged the whole cell, and is left out. Where Cu has a partly filled d or f shell, its levels are less sure, since r²SCAN misplaces such a shell. That near the valence-band top, and at so high a charge, (+2/+1) may not lie in the gap at all, given the error of the correction for the cell's size.", "These further numbers aren't settled. Another state at a charge of −1 isn't counted, since the whole cell rearranged. If it is counted, then by r²SCAN's own states, at +3, +2, +1, 0, −1, −2 and −3, (0/−1) lies 1.24 eV below the conduction-band bottom, and (−1/−2) lies 0.82 eV below the conduction-band bottom.", "The remaining notes are on the crystal's structure and ground state.", "Learned potentials relaxed some other structures of this formula and put them higher, and DFT didn't calculate them, so one may still be lower."]}, "run_times": {"this_property": ["Our DFT code, r²SCAN single point (12 atoms, 48 k-points): 10 s on 4 vCPUs (Intel Xeon Platinum 8488C).", "Our DFT code, HSE06 single point with band energies (12 atoms, 48 k-points, bands at 6 k-points): 73 s on 16 vCPUs (AMD EPYC).", "Our DFT code, r²SCAN single point with band energies (12 atoms, 108 k-points, bands at 4 k-points): 9 s on 4 vCPUs (AMD EPYC).", "Our DFT code, r²SCAN DFPT Γ-point phonons, permittivity and Born charges with their ground state (12 atoms, 96 k-points, further k-points of its own for the field's response): 41 s on 16 vCPUs (Intel Xeon).", "pydefect, finite-size charge corrections, 24 runs: 2 to 3 s each on 4 vCPUs (AMD EPYC), summing to 66 s.", "Its runs, timed or not, include those on the perfect crystal, and any on an element, but not those behind its hull of competing phases."]}}